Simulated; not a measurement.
{"formula": "Bi4Ge3O12", "space_group": "I-43d", "property": "the electronic and static permittivities, Born charges and optical vibrations at Γ", "method": {"name": "the dielectric response, starting from the crystal as relaxed in HSE06+D3", "program": "our DFT code", "run_in": "HSE06+D3", "as_run": ["Our DFT code calculated the response to a field and the vibrations at Γ by perturbation theory in HSE06+D3, for the relaxed crystal. The force constants come from a coarser k-mesh than usual, and are corrected by the change that r²SCAN shows between the two."], "by_quantity": ["birefringence: HSE06+D3, of the electrons alone, at long wavelengths; in size", "refractive index: HSE06+D3, of the electrons alone, at long wavelengths"], "in_general": "Perturbation theory gives the electronic permittivity and, except in most magnets, the Born charges. Where it can't take the ground state's functional, another stands in. Harmonic vibrations give the ions' part. Against measurements, r²SCAN's electronic permittivity was typically 5% off (HSE06's 2%), at worst 31% high or 66% low, and the top frequency 3%. Across 120 crystals, r²SCAN's static permittivity was typically 4% off below 20, and 21% above. Our DFT code gives the electrons' response and force constants. A repeat uses VASP. Our own scripts take slopes where runs give only forces or Berry phases, impose symmetry and sum rules, find the modes, and apply Gonze and Lee's formulas."}, "notes": ["Our DFT code calculated the response to a field and the vibrations at Γ by perturbation theory in HSE06+D3, for the relaxed crystal. The force constants come from a coarser k-mesh than usual, and are corrected by the change that r²SCAN shows between the two."], "values": {"electronic_permittivity": 3.98, "static_permittivity": 14.7, "refractive_index": 1.995, "birefringence": 0, "lowest_optical_vibration_at_Γ_in_cm⁻¹": 52, "highest_vibration_at_Γ_without_the_longitudinal_shift_in_cm⁻¹": 841, "highest_vibration_at_Γ_with_the_longitudinal_shift_in_cm⁻¹": 841}, "structure": {"cell": {"a": 10.443}, "sites": [["Bi", "16c", 0.0856, 0.0856, 0.0856], ["Ge", "12a", 0.375, 0, 0.25], ["O", "48e", 0.0381, 0.1244, 0.68]], "relaxed_in": "HSE06+D3", "starting_structure": "a measured one from the Crystallography Open Database"}, "notes_on_the_results": {"notes": ["Electronic permittivity ε∞, with the ions held: 3.98. Well below the gap and above the vibrations, the mean gives a refractive index of 1.995.", "Born charges in e, as means over directions: Bi +4.29 (principal values +3.57, +4.65 and +4.65), Ge +3.71, O −2.36 (principal values −3.46, −2.46 and −1.15).", "Static permittivity, with the ions free and the cell held: 14.7. Of the 10.8 that the ions add to the mean, 4.41 comes from the vibration at 155 cm⁻¹ (kinetic energy 42% O, 32% Ge and 26% Bi), 1.77 from that at 367 cm⁻¹ (70% O and 28% Ge) and 1.60 from that at 186 cm⁻¹ (65% O and 29% Ge). The lowest vibration that adds 0.1 or more is at 67 cm⁻¹ (86% Bi), and adds 1.00. The polar vibrations' mean frequency, weighted by what each adds and taken over inverse squares, is 150 cm⁻¹.", "Optical vibrations at Γ, without the longitudinal shift, run from 52 to 841 cm⁻¹, and number 111. The lowest one's kinetic energy is 78% Bi and 17% O, and the highest one's 99% O. With the field that a long polar wave brings, the polar vibrations reach 838 cm⁻¹ at most, so the highest frequency is still the 841 of one that isn't polar."]}, "run_times": {"this_calculation": ["Our DFT code, HSE06+D3 DFPT Γ-point phonons with their ground state (38 atoms, 2×2×2 k-mesh): 16 min on 32 vCPUs (AMD EPYC).", "Our DFT code, r²SCAN DFPT Γ-point phonons with their ground state, 2 runs (38 atoms): 5.4 min (2×2×2 k-mesh) and 5.8 min (3×3×3 k-mesh) on 16 vCPUs.", "Our DFT code, HSE06 single point (38 atoms, 2×2×2 k-mesh): 45 s on 16 vCPUs (AMD EPYC).", "Our DFT code, HSE06 DFPT permittivity and Born charges with their ground state (38 atoms, 2×2×2 k-mesh): 2.1 min on 32 vCPUs (AMD EPYC).", "Together these used 13 vCPU-hours."]}}